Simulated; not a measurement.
{"material": "amorphous Zr₀.₈Nb₀.₂O₂.₁ on GaN", "family": "amorphous insulators on GaN and silicon carbide", "design": {"channel": "GaN", "host": "Zr", "guest": "Nb", "share": 0.2, "nitrogen": 0}, "what": "one cell of amorphous Zr₀.₈Nb₀.₂O₂.₁", "formula": "Nb6Zr24O63", "method": "Quenched from the melt with the learned potential PET-MAD, which also gave the vibrations, and relaxed with its cell in r²SCAN (our DFT code). The gap with vibrations is from one snapshot, so its difference from the gap at rest is noisy. A gap is at Γ. It passes over one filled level for every 20 anions, and up to as many empty ones that are spread over fewer than ten atoms. The optical permittivity is from r²SCAN in VASP.", "check_against_measurements": {"summary": "Barriers for holes were compared with 18 photoemission values from three groups, mostly of simple oxides on GaN. A change of insulator within one group's values was 0.63 eV off, against 1.03 eV for predicting no change, but among the metal oxides alone it was hardly better than predicting no change. Barriers for electrons failed the same check (1.6 eV off, no better than no change), and oxynitrides, the interface's own dipole and the other properties are unchecked.", "properties": {"barrier for holes": {"bar": "missed, with an error in a change of 0.63 eV, where 0.5 was allowed and predicting no change gives 1.03", "least_change_taken_as_resolved": "0.65 eV"}}, "failed": {"barrier for electrons": "an error in a change of 1.63 eV, against a bar of 0.50 and 1.60 for predicting no change"}}, "known_limit": "Against 12 measured cases on GaN and SiC, ten of this method's conduction edges were within about 0.8 eV, as often high as low. MgO's was about 3 eV too low, and that of an oxide of Al and Ti 1.5 eV too high. So a change in the barrier for electrons between insulators was no better than predicting none.", "caveats": ["By our own rule, a cell is partly crystallised if its cations' strongest Bragg peak is over half a perfect crystal's. Glassy ones have 0.15 to 0.4 of it, and some lie between.", "The hybrid's gaps of these glasses can miss those of real films by about 2 eV either way. Silica's is 9.9 eV against a measured 8.9 (Afanas'ev and Stesmans, 2000), and MgO's barriers on GaN are 2.3 eV for holes and 0.1 for electrons, against a measured 1.2 and 2.8 (Supardan and colleagues, 2019)."], "quench_ps": 13.8, "partly_crystallised": false, "density_g_cm3": 4.84, "optical_permittivity_zz": 4.346, "gap_ev": {"r2scan": 4.014, "hse06": 5.103, "dielectric_dependent_pbe0": 5.69, "dielectric_dependent_pbe0_with_vibrations": 5.125}, "cations": {"Nb": {"anions_around": 5.667, "median_bond_angstrom": 1.952}, "Zr": {"anions_around": 6.208, "median_bond_angstrom": 2.11}}, "largest_force_left_ev_angstrom": 0.044, "structure_from_learned_potential": {"lattice_angstrom": [[10.91, 0.0, 0.0], [0.0, 10.91, 0.0], [0.0, 0.0, 10.91]], "sites_fractional": [["O", 0.394, 0.1189, 0.4498], ["O", 0.2684, 0.6738, 0.2154], ["O", 0.3968, 0.3437, 0.1211], ["Zr", 0.8878, 0.5138, 0.2592], ["O", 0.919, 0.0687, 0.4684], ["Zr", 0.5843, 0.8627, 0.9405], ["Zr", 0.5727, 0.6682, 0.1949], ["Zr", 0.4348, 0.4456, 0.4901], ["O", 0.4358, 0.2661, 0.9015], ["O", 0.0821, 0.8563, 0.1521], ["O", 0.3592, 0.5522, 0.8565], ["O", 0.6106, 0.7538, 0.62], ["O", 0.4676, 0.8179, 0.7917], ["Zr", 0.8951, 0.8492, 0.1056], ["Zr", 0.5663, 0.3804, 0.212], ["O", 0.0988, 0.6918, 0.7245], ["O", 0.8706, 0.3392, 0.6018], ["O", 0.2096, 0.8834, 0.3572], ["O", 0.6632, 0.9909, 0.7762], ["Zr", 0.9082, 0.1577, 0.2825], ["Zr", 0.536, 0.9267, 0.6401], ["O", 0.7608, 0.9102, 0.9789], ["O", 0.3601, 0.3338, 0.6096], ["O", 0.6313, 0.3699, 0.0119], ["O", 0.5105, 0.8029, 0.0914], ["O", 0.9227, 0.716, 0.9404], ["O", 0.9352, 0.6964, 0.2296], ["Zr", 0.1326, 0.0384, 0.1344], ["O", 0.7461, 0.1687, 0.9157], ["O", 0.1163, 0.2356, 0.5511], ["Nb", 0.7966, 0.6154, 0.9545], ["O", 0.2095, 0.0084, 0.5804], ["O", 0.6951, 0.5078, 0.2329], ["O", 0.0883, 0.0836, 0.3135], ["O", 0.6253, 0.7314, 0.3588], ["Zr", 0.2087, 0.5503, 0.7273], ["O", 0.5667, 0.4684, 0.7971], ["O", 0.5595, 0.1886, 0.1963], ["O", 0.8243, 0.8072, 0.5105], ["O", 0.9185, 0.8811, 0.7291], ["Zr", 0.1261, 0.291, 0.9827], ["O", 0.0488, 0.7851, 0.4885], ["O", 0.9885, 0.9884, 0.9856], ["O", 0.8643, 0.9915, 0.2145], ["Zr", 0.1131, 0.7313, 0.2921], ["Zr", 0.5759, 0.1564, 0.8215], ["Zr", 0.2807, 0.4956, 0.2141], ["O", 0.1728, 0.2017, 0.7838], ["O", 0.4904, 0.5438, 0.074], ["O", 0.5395, 0.3225, 0.3962], ["Nb", 0.4682, 0.436, 0.9376], ["Zr", 0.8638, 0.0163, 0.8587], ["O", 0.2367, 0.1443, 0.0116], ["Zr", 0.795, 0.1574, 0.5735], ["Zr", 0.0297, 0.301, 0.7138], ["Nb", 0.3673, 0.9641, 0.3797], ["O", 0.9546, 0.2825, 0.9041], ["O", 0.3631, 0.5878, 0.6132], ["Zr", 0.7342, 0.4378, 0.6792], ["O", 0.737, 0.7006, 0.0981], ["Nb", 0.7199, 0.6812, 0.4897], ["Zr", 0.5794, 0.1364, 0.3769], ["O", 0.9604, 0.3462, 0.3303], ["Zr", 0.0782, 0.9759, 0.4699], ["Nb", 0.8036, 0.3184, 0.9972], ["Zr", 0.5069, 0.6415, 0.7289], ["Zr", 0.2839, 0.1665, 0.6425], ["O", 0.0342, 0.1977, 0.1232], ["O", 0.6041, 0.5277, 0.5708], ["O", 0.4607, 0.5264, 0.3029], ["O", 0.4166, 0.8685, 0.5117], ["Zr", 0.1027, 0.3858, 0.4398], ["O", 0.652, 0.6831, 0.8699], ["O", 0.1278, 0.4243, 0.8314], ["Zr", 0.4126, 0.1471, 0.0826], ["O", 0.7992, 0.46, 0.8502], ["O", 0.9155, 0.1335, 0.7158], ["O", 0.2763, 0.3994, 0.3798], ["O", 0.1716, 0.4312, 0.0846], ["Nb", 0.9542, 0.7453, 0.6401], ["O", 0.8271, 0.5586, 0.4274], ["O", 0.094, 0.5415, 0.3182], ["O", 0.5207, 0.9699, 0.3094], ["O", 0.6614, 0.2612, 0.6862], ["O", 0.8019, 0.2677, 0.1556], ["O", 0.3163, 0.0382, 0.1988], ["O", 0.6427, 0.0464, 0.5358], ["O", 0.4419, 0.0817, 0.7094], ["O", 0.5118, 0.0414, 0.9681], ["O", 0.8704, 0.4854, 0.0661], ["O", 0.0929, 0.468, 0.6022], ["O", 0.7531, 0.2041, 0.3907], ["O", 0.8348, 0.6195, 0.6618]]}, "structure_after_r2scan": {"lattice_angstrom": [[10.847, -0.31, 0.233], [-0.31, 10.834, -0.015], [0.233, -0.015, 10.975]], "sites_fractional": [["O", 0.3828, 0.1235, 0.4527], ["O", 0.2913, 0.6613, 0.182], ["O", 0.3984, 0.3372, 0.1362], ["Zr", 0.8878, 0.5116, 0.2548], ["O", 0.9223, 0.0867, 0.4689], ["Zr", 0.5809, 0.8673, 0.9355], ["Zr", 0.5768, 0.6727, 0.2012], ["Zr", 0.4355, 0.4482, 0.4926], ["O", 0.4411, 0.2659, 0.9117], ["O", 0.0897, 0.8493, 0.1104], ["O", 0.3712, 0.5456, 0.862], ["O", 0.6222, 0.7645, 0.6105], ["O", 0.4678, 0.8062, 0.7904], ["Zr", 0.8912, 0.85, 0.0929], ["Zr", 0.5676, 0.3783, 0.2171], ["O", 0.1235, 0.6984, 0.7862], ["O", 0.8806, 0.3492, 0.5885], ["O", 0.1813, 0.8505, 0.3588], ["O", 0.6481, 0.9941, 0.7716], ["Zr", 0.912, 0.1562, 0.2824], ["Zr", 0.52, 0.9214, 0.6397], ["O", 0.7594, 0.9145, 0.9711], ["O", 0.3679, 0.3286, 0.6141], ["O", 0.6377, 0.377, 0.0185], ["O", 0.5259, 0.8065, 0.0975], ["O", 0.9155, 0.7155, 0.9142], ["O", 0.943, 0.6911, 0.212], ["Zr", 0.1294, 0.0344, 0.1288], ["O", 0.7277, 0.176, 0.9118], ["O", 0.1196, 0.2613, 0.5554], ["Nb", 0.7889, 0.6074, 0.9459], ["O", 0.1869, 0.0159, 0.5382], ["O", 0.7013, 0.5078, 0.2385], ["O", 0.0722, 0.0501, 0.3064], ["O", 0.6469, 0.7292, 0.3594], ["Zr", 0.2173, 0.5561, 0.7445], ["O", 0.5804, 0.4675, 0.8013], ["O", 0.5585, 0.183, 0.1983], ["O", 0.8575, 0.8354, 0.4685], ["O", 0.9226, 0.9002, 0.7432], ["Zr", 0.1316, 0.2814, 0.9778], ["O", 0.057, 0.7789, 0.5645], ["O", 0.987, 0.999, 0.9828], ["O", 0.8613, 0.9821, 0.2085], ["Zr", 0.1323, 0.7242, 0.2354], ["Zr", 0.5634, 0.1556, 0.8116], ["Zr", 0.2851, 0.4829, 0.2178], ["O", 0.1608, 0.193, 0.7783], ["O", 0.5035, 0.5429, 0.0777], ["O", 0.5369, 0.3216, 0.3974], ["Nb", 0.4759, 0.4375, 0.943], ["Zr", 0.8654, 0.0409, 0.8641], ["O", 0.2416, 0.1408, 0.0091], ["Zr", 0.7855, 0.1624, 0.5658], ["Zr", 0.0252, 0.3033, 0.7162], ["Nb", 0.3323, 0.9605, 0.398], ["O", 0.9527, 0.256, 0.9115], ["O", 0.3718, 0.5864, 0.6215], ["Zr", 0.7442, 0.4454, 0.6687], ["O", 0.7428, 0.6961, 0.0923], ["Nb", 0.7492, 0.7045, 0.4875], ["Zr", 0.5659, 0.1305, 0.3774], ["O", 0.9597, 0.3478, 0.3318], ["Zr", 0.035, 0.945, 0.4639], ["Nb", 0.8032, 0.3173, 0.9983], ["Zr", 0.5225, 0.6354, 0.7259], ["Zr", 0.2717, 0.165, 0.6296], ["O", 0.0415, 0.1973, 0.1313], ["O", 0.6095, 0.5289, 0.5736], ["O", 0.4634, 0.5265, 0.3054], ["O", 0.3844, 0.8666, 0.5255], ["Zr", 0.0844, 0.4128, 0.4541], ["O", 0.6517, 0.6841, 0.8712], ["O", 0.1285, 0.4168, 0.8369], ["Zr", 0.412, 0.1416, 0.0885], ["O", 0.8151, 0.4539, 0.8397], ["O", 0.9011, 0.1458, 0.7081], ["O", 0.2662, 0.4131, 0.3974], ["O", 0.1884, 0.4211, 0.0779], ["Nb", 0.9776, 0.7463, 0.7091], ["O", 0.8401, 0.5688, 0.4288], ["O", 0.1016, 0.5446, 0.3048], ["O", 0.4903, 0.9609, 0.3254], ["O", 0.6608, 0.2653, 0.6783], ["O", 0.8087, 0.2595, 0.1516], ["O", 0.3047, 0.0338, 0.2047], ["O", 0.6313, 0.0432, 0.5326], ["O", 0.4254, 0.0777, 0.7057], ["O", 0.5007, 0.0368, 0.9655], ["O", 0.8725, 0.486, 0.0582], ["O", 0.0907, 0.4932, 0.6206], ["O", 0.747, 0.1977, 0.3847], ["O", 0.8355, 0.6368, 0.6659]]}, "run_times": ["r²SCAN and HSE06 on the channel's crystal in our DFT code (4 atoms): 11 s on 16 vCPUs (Intel Xeon).", "melt, quench and vibrations of the glass with PET-MAD, 6 runs (93 atoms): 754 to 887 s each on 4 vCPUs (Intel Xeon).", "r²SCAN relaxation of the glass in our DFT code, 6 runs (93 atoms): 118 to 529 s each on 16 vCPUs (AMD EPYC, Intel Xeon).", "levels of the glass in our DFT code, once with HSE06 and twice with dielectric-dependent PBE0, 6 runs (93 atoms): 171 to 803 s each on 16 vCPUs (AMD EPYC, Intel Xeon).", "melt and quench of the insulator on the channel with PET-MAD, 10 runs (270 atoms): 630 to 1,645 s each on 16 vCPUs (AMD EPYC, Intel Xeon).", "r²SCAN relaxation of the stack in our DFT code, 10 runs (360 atoms): 341 to 605 s each on 16 vCPUs (AMD EPYC, Intel Xeon)."]}